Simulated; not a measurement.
{"formula": "Er2MgSe4", "space_group": "Fd-3m", "property": "refractive index and optical absorption", "method": {"name": "r²SCAN+rVV10 by independent particles, moved to HSE06's gap, without excitons, local fields, phonons or spin–orbit coupling", "program": "our DFT code"}, "notes": ["The 4f electrons of Er are held in the core, so every transition from or to them is missing, and the real crystal can absorb light below these onsets.", "The onsets share the error of HSE06's gap. In our tests on six semiconductors with 4f electrons in the core, HSE06's gap was narrower than the measured one, mostly an edge of absorption, by 0.35 eV on average and by up to 0.6.", "The remaining notes are on the crystal's structure and ground state.", "Er is calculated as trivalent, with its 4f electrons held in the core, so their moment and levels are left out. Its PAW file is pslibrary's, regenerated with an added f projector that was set by agreement with VASP.", "The gap in r²SCAN+rVV10 is typically 20 to 30% too narrow, by our tests."], "caution": "Some of these results are doubtful; see the notes after them.", "values": {"refractive_index_at_long_wavelengths": 2.4, "electronic_permittivity": 5.74, "refractive_index_at_589_nm": 2.56, "abbe_number": null, "onset_of_direct_absorption_at_1_per_μm_eV": 3.09, "onset_above_band_gap_eV": 0.91, "onset_of_direct_absorption_at_10_per_μm_eV": 3.52, "direct_absorption_at_589_nm_per_μm": 0, "efficiency_of_an_ideal_solar_cell_0.5_μm_thick_by_direct_absorption_percent": 4.2}, "structure": {"origin_choice": 2, "cell": {"a": 11.488}, "sites": [["Er", "16c", 0, 0, 0], ["Mg", "8b", 0.375, 0.375, 0.375], ["Se", "32e", 0.2452, 0.2452, 0.2452]], "relaxed_in": "r²SCAN+rVV10", "starting_structure": "a calculated one from the Materials Project"}, "ground_state": {"method": "r²SCAN+rVV10", "program": "our DFT code", "energy_above_hull_meV_per_atom": 4, "magnetic_order_without_4f_moments": "none"}, "notes_on_the_results": {"notes": ["Every transition is moved up by 0.38 eV, which makes the least direct gap 2.18 eV, as in HSE06. That is also its band gap.", "The transition across r²SCAN+rVV10's least direct gap, at Γ, is weak: its Kane energy 2|p|²/m is 0.13 eV, as a mean over polarisations. That is summed over the 3 transitions within about 0.03 eV of the lowest. The first transition at that point whose mean Kane energy is 1 eV or more lies 1.30 eV higher.", "Direct absorption that is under 1 per μm, but can still matter in a thick piece, begins at the least direct gap of 2.18 eV.", "Up to 9 eV, the mean ε₂, smoothed, has peaks of 8.8 at 4.1 eV and 9.8 at 7.1 eV.", "The index rises by 0.1449 from 656 to 486 nm, for an Abbe number of 10.8, which doesn't count, since the crystal absorbs at or near those wavelengths.", "Sunlight (AM1.5G) offers 10.9 mA/cm² above the band gap of 2.18 eV, of which a film 500 nm thick on a mirror, with no reflection at its front, absorbs 2.5. With only the radiative loss of a perfect absorber with that gap, a film's efficiency would be 4.2%.", "The remaining notes are on the crystal's structure and ground state.", "Learned potentials relaxed some other structures of this formula and put them higher, and DFT didn't calculate them, so one may still be lower."], "on_the_method": {"known_error": "We have no test with 4f electrons held in the core, and in our tests on 54 other crystals with direct gaps over 1.2 eV, it missed the refractive index measured below the gap by 3% on average."}}, "run_times": {"this_property": ["Our DFT code, HSE06 single point with band energies (14 atoms, 3×3×3 k-mesh, bands at 2 k-points): 34 s on 16 vCPUs (AMD EPYC 9R45).", "Our DFT code, r²SCAN+rVV10 single point with independent-particle optics, 2 runs (14 atoms, 4×4×4 k-mesh): 34 s (1 k-point for the optics, 46 empty bands) and 3.6 min (88 empty bands) on 4 vCPUs (AMD EPYC).", "Together these used 26 vCPU-minutes."]}}